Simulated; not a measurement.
{"formula": "AgCuCdSiTe4", "space_group": "I-4", "property": "surface energy and band edges", "of": {"face": "(0 0 1)", "terminations": ["half a plane of AgCu, with 2 Te at 1.46 Å beneath it as cut", "half a plane of AgCu, with 2 Te at 1.46 Å beneath it as cut"]}, "method": {"name": "r²SCAN+rVV10 on a slab, with HSE06 for the band edges that are marked so", "program": "dft", "known_error": "In our tests on ten faces, ionisation energies were on average 0.4 eV off in HSE06 and 0.8 in r²SCAN, and up to 1.1 and 1.7 too low (MgO), and seven faces' affinities 0.3 and 0.4 eV off on average, and up to 0.9 and 1.2; the surface energy is untested."}, "notes": ["The cut leaves half of one plane on each side, and a face that ends in a whole plane can have very different values.", "The cut breaks 5.2 Ag–Te (2.75 Å) and 5.2 Cu–Te (2.55 Å) bonds per nm², for the two new faces together.", "The slab's two sides end in the same planes, but their atoms may lie differently, so its energy and stress are their means, and any pair of numbers has one for each.", "The slab is bare and stoichiometric. A learned potential (PET-OMat) chose its cut and starting positions, from which r²SCAN+rVV10 relaxed it, with its middle held. A reconstruction may have been missed.", "The remaining notes are on the crystal's structure and ground state.", "r²SCAN+rVV10 puts Cu's and Ag's filled d levels too high, so such a compound's gap is typically 0.6 to 1.1 eV too narrow, and can close.", "With spin–orbit coupling a gap in r²SCAN+rVV10 is usually too narrow, so it needn't be nearer the real one than the gap without."], "caution": "Some of these results are doubtful; see the notes after them.", "values": {"mean_surface_energy_J_per_m2": 0.52, "ionisation_energy_eV": [4.61, 4.6], "electron_affinity_eV": [3.96, 3.96], "ionisation_energy_hse06_eV": [4.88, 4.88], "electron_affinity_hse06_eV": [3.72, 3.71], "mean_tensile_surface_stress_averaged_over_directions_N_per_m": 0.2, "outer_atoms_move_out_from_slab_middle_A": [{"Ag": -0.97, "Cu": -1.11}, {"Ag": -0.95, "Cu": -1.13}]}, "structure": {"cell": {"a": 6.231, "c": 12.021}, "sites": [["Ag", "2a", 0, 0, 0], ["Cu", "2b", 0, 0, 0.5], ["Cd", "2c", 0, 0.5, 0.25], ["Si", "2d", 0, 0.5, 0.75], ["Te", "8g", 0.2151, 0.2581, 0.6214]], "relaxed_in": "r²SCAN+rVV10", "starting_structure": "a calculated one from the Open Quantum Materials Database", "slab": {"atoms": 64, "thickness_A": 24.0, "surface_cell": {"a": 6.23, "b": 12.46, "gamma": 90.0}}}, "ground_state": {"method": "r²SCAN+rVV10", "program": "dft", "energy_above_hull_meV_per_atom": 12, "magnetic_order": "none"}, "notes_on_the_results": {"notes": ["Relaxing moves Cu atoms by up to 1.2 Å, so the values are of a face that has rearranged, and may no longer end as it was cut.", "The values leave out spin–orbit coupling, which takes the crystal's gap from 0.65 to 0.47 eV, and can move both band edges."]}, "run_times": {"this_property": ["The learned potential PET-OMat, first guess at the structure, which DFT may not use (8 atoms): 9 s on 4 vCPUs (Intel Xeon).", "The learned potential PET-OMat, screening and relaxations of candidate slabs, 3 runs (at most 128 atoms): from 75 s (1 face) to 5.4 min (14 faces) on 16 vCPUs, summing to 8.1 min.", "r²SCAN+rVV10 single point, 24 runs: from 20 s (32 atoms, 6 k-points, cell with vacuum) to 8.2 min (96 atoms, 25 k-points, cell with vacuum) on 16 vCPUs (AMD EPYC), summing to 47 min.", "r²SCAN+rVV10 single point (8 atoms, 150 k-points): 52 s on 4 vCPUs (AMD EPYC).", "r²SCAN+rVV10 relaxation in a fixed cell, 6 runs (cell with vacuum): from 81 s (32 atoms, 8 k-points, 8 steps) to 3.0 min (64 atoms, 8 k-points, 7 steps) on 16 vCPUs (AMD EPYC), summing to 13 min.", "r²SCAN+rVV10 single point with band energies, 3 runs (bands at 17 k-points, cell with vacuum): from 2.5 min (48 atoms, 15 k-points) to 4.5 min (64 atoms, 12 k-points) on 16 vCPUs (AMD EPYC), summing to 11 min.", "r²SCAN+rVV10 single point with band energies (8 atoms, 75 k-points, bands at 1 k-point): 16 s on 4 vCPUs (AMD EPYC).", "HSE06 single point with band energies (8 atoms, 75 k-points, bands at 1 k-point): 32 s on 16 vCPUs (AMD EPYC).", "HSE06 single point (32 atoms, 6 k-points, cell with vacuum): 24 min on 16 vCPUs (AMD EPYC).", "HSE06 single point, 2 runs (48 atoms, 6 k-points, cell with vacuum): 37 to 41 min each on 32 vCPUs (AMD EPYC).", "Together these used 69 vCPU-hours.", "These runs were for 5 cuts of its faces together."]}}